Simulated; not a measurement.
{"material": "amorphous Al₀.₇B₀.₃O₀.₉₁N₀.₃₉ on GaN", "family": "amorphous insulators on GaN and silicon carbide", "design": {"channel": "GaN", "host": "Al", "guest": "B", "share": 0.3, "nitrogen": 0.3}, "what": "one periodic stack of amorphous Al₀.₇B₀.₃O₀.₉₁N₀.₃₉ and GaN(0001), with two interfaces", "formula": "Al42Ga120B18H18N146O60", "method": "Quenched from the melt with the learned potential PET-MAD, and partly relaxed in r²SCAN with the channel's inner planes held. The barriers use this stack's line-up, HSE06 edges for the channel, and dielectric-dependent PBE0 edges for the vibrating glass. The channel is two mirrored halves, whose backs are capped with hydrogen and face each other across a gap.", "check_against_measurements": {"summary": "Barriers for holes were compared with 18 photoemission values from three groups, mostly of simple oxides on GaN. A change of insulator within one group's values was 0.63 eV off, against 1.03 eV for predicting no change, but among the metal oxides alone it was hardly better than predicting no change. Barriers for electrons failed the same check (1.6 eV off, no better than no change), and oxynitrides, the interface's own dipole and the other properties are unchecked.", "properties": {"barrier for holes": {"bar": "missed, with an error in a change of 0.63 eV, where 0.5 was allowed and predicting no change gives 1.03", "least_change_taken_as_resolved": "0.65 eV"}}, "failed": {"barrier for electrons": "an error in a change of 1.63 eV, against a bar of 0.50 and 1.60 for predicting no change"}}, "known_limit": "Against 12 measured cases on GaN and SiC, ten of this method's conduction edges were within about 0.8 eV, as often high as low. MgO's was about 3 eV too low, and that of an oxide of Al and Ti 1.5 eV too high. So a change in the barrier for electrons between insulators was no better than predicting none.", "caveats": ["By our own rule, a cell is partly crystallised if its cations' strongest Bragg peak is over half a perfect crystal's. Glassy ones have 0.15 to 0.4 of it, and some lie between.", "The hybrid's gaps of these glasses can miss those of real films by about 2 eV either way. Silica's is 9.9 eV against a measured 8.9 (Afanas'ev and Stesmans, 2000), and MgO's barriers on GaN are 2.3 eV for holes and 0.1 for electrons, against a measured 1.2 and 2.8 (Supardan and colleagues, 2019)."], "against_photoemission": "This very pair wasn't compared. In the check's Al₂O₃ on GaN, the insulator's conduction edge over the channel's valence edge is 0.13 eV above the median of 3 series of measurements (whose values span 0.8 eV), and the barrier for holes is within 0.1 eV of the median of 2 series of measurements (whose values span 0.8 eV). Nitrogen moves the valence edge, and this design may miss by another amount.", "quench_ps": 13.8, "partly_crystallised": false, "strongest_bragg_peak_of_the_cations": 0.145, "barriers_ev": {"electrons": 3.168, "holes": 0.108}, "r2scan_gap_at_one_k_point_ev": 0.603, "largest_force_left_ev_angstrom": 0.086, "structure_from_learned_potential": {"lattice_angstrom": [[9.567, 5.524, 0.0], [-9.567, 5.524, 0.0], [0.0, 0.0, 46.41]], "sites_fractional": [["Ga", 0.998, 0.497, 0.6031], ["Ga", 0.1724, 0.8462, 0.6037], ["Ga", 0.0038, 0.0024, 0.6046], ["Ga", 0.1704, 0.3342, 0.6032], ["Ga", 0.3346, 0.6663, 0.6071], ["Ga", 0.3485, 0.1759, 0.6066], ["Ga", 0.5076, 0.5089, 0.6021], ["Ga", 0.6725, 0.841, 0.6042], ["Ga", 0.5053, 0.0053, 0.6039], ["Ga", 0.6733, 0.3427, 0.6043], ["Ga", 0.8372, 0.6717, 0.6042], ["Ga", 0.8405, 0.1718, 0.6038], ["N", 0.1682, 0.6715, 0.5936], ["N", 0.3421, 0.0083, 0.5903], ["N", 0.1754, 0.1681, 0.5922], ["N", 0.3357, 0.5019, 0.5905], ["N", 0.5007, 0.8346, 0.5913], ["N", 0.5062, 0.3409, 0.5901], ["N", 0.674, 0.6755, 0.59], ["N", 0.8397, 0.0055, 0.5902], ["N", 0.6734, 0.1744, 0.5912], ["N", 0.8385, 0.5078, 0.5898], ["N", 0.0026, 0.8369, 0.5904], ["N", 0.0061, 0.3362, 0.5895], ["Ga", 0.1675, 0.6675, 0.5494], ["Ga", 0.335, 0.0018, 0.5484], ["Ga", 0.1684, 0.1665, 0.5492], ["Ga", 0.3335, 0.5005, 0.5484], ["Ga", 0.4998, 0.833, 0.549], ["Ga", 0.5003, 0.3336, 0.5484], ["Ga", 0.668, 0.6681, 0.5481], ["Ga", 0.8341, 0.0005, 0.5483], ["Ga", 0.6675, 0.1679, 0.5487], ["Ga", 0.8336, 0.501, 0.5481], ["Ga", 0.9999, 0.8336, 0.5484], ["Ga", 0.0005, 0.3333, 0.5478], ["N", 0.0, 0.5, 0.5348], ["N", 0.1667, 0.8333, 0.5348], ["N", 0.0, 0.0, 0.5348], ["N", 0.1667, 0.3333, 0.5348], ["N", 0.3333, 0.6667, 0.5348], ["N", 0.3333, 0.1667, 0.5348], ["N", 0.5, 0.5, 0.5348], ["N", 0.6667, 0.8333, 0.5348], ["N", 0.5, 0.0, 0.5348], ["N", 0.6667, 0.3333, 0.5348], ["N", 0.8333, 0.6667, 0.5348], ["N", 0.8333, 0.1667, 0.5348], ["Ga", 0.0, 0.5, 0.4926], ["Ga", 0.1667, 0.8333, 0.4926], ["Ga", 0.0, 0.0, 0.4926], ["Ga", 0.1667, 0.3333, 0.4926], ["Ga", 0.3333, 0.6667, 0.4926], ["Ga", 0.3333, 0.1667, 0.4926], ["Ga", 0.5, 0.5, 0.4926], ["Ga", 0.6667, 0.8333, 0.4926], ["Ga", 0.5, 0.0, 0.4926], ["Ga", 0.6667, 0.3333, 0.4926], ["Ga", 0.8333, 0.6667, 0.4926], ["Ga", 0.8333, 0.1667, 0.4926], ["N", 0.1667, 0.6667, 0.4788], ["N", 0.3333, 1.0, 0.4788], ["N", 0.1667, 0.1667, 0.4788], ["N", 0.3333, 0.5, 0.4788], ["N", 0.5, 0.8333, 0.4788], ["N", 0.5, 0.3333, 0.4788], ["N", 0.6667, 0.6667, 0.4788], ["N", 0.8333, 1.0, 0.4788], ["N", 0.6667, 0.1667, 0.4788], ["N", 0.8333, 0.5, 0.4788], ["N", 0.0, 0.8333, 0.4788], ["N", 1.0, 0.3333, 0.4788], ["Ga", 0.1667, 0.6667, 0.4367], ["Ga", 0.3333, 1.0, 0.4367], ["Ga", 0.1667, 0.1667, 0.4367], ["Ga", 0.3333, 0.5, 0.4367], ["Ga", 0.5, 0.8333, 0.4367], ["Ga", 0.5, 0.3333, 0.4367], ["Ga", 0.6667, 0.6667, 0.4367], ["Ga", 0.8333, 1.0, 0.4367], ["Ga", 0.6667, 0.1667, 0.4367], ["Ga", 0.8333, 0.5, 0.4367], ["Ga", 0.0, 0.8333, 0.4367], ["Ga", 1.0, 0.3333, 0.4367], ["N", 0.0, 0.5, 0.4229], ["N", 0.1667, 0.8333, 0.4229], ["N", 0.0, 0.0, 0.4229], ["N", 0.1667, 0.3333, 0.4229], ["N", 0.3333, 0.6667, 0.4229], ["N", 0.3333, 0.1667, 0.4229], ["N", 0.5, 0.5, 0.4229], ["N", 0.6667, 0.8333, 0.4229], ["N", 0.5, 0.0, 0.4229], ["N", 0.6667, 0.3333, 0.4229], ["N", 0.8333, 0.6667, 0.4229], ["N", 0.8333, 0.1667, 0.4229], ["Ga", 0.0, 0.5, 0.3807], ["Ga", 0.1667, 0.8333, 0.3807], ["Ga", 0.0, 0.0, 0.3807], ["Ga", 0.1667, 0.3333, 0.3807], ["Ga", 0.3333, 0.6667, 0.3807], ["Ga", 0.3333, 0.1667, 0.3807], ["Ga", 0.5, 0.5, 0.3807], ["Ga", 0.6667, 0.8333, 0.3807], ["Ga", 0.5, 0.0, 0.3807], ["Ga", 0.6667, 0.3333, 0.3807], ["Ga", 0.8333, 0.6667, 0.3807], ["Ga", 0.8333, 0.1667, 0.3807], ["N", 0.1667, 0.6667, 0.3669], ["N", 0.3333, 1.0, 0.3669], ["N", 0.1667, 0.1667, 0.3669], ["N", 0.3333, 0.5, 0.3669], ["N", 0.5, 0.8333, 0.3669], ["N", 0.5, 0.3333, 0.3669], ["N", 0.6667, 0.6667, 0.3669], ["N", 0.8333, 1.0, 0.3669], ["N", 0.6667, 0.1667, 0.3669], ["N", 0.8333, 0.5, 0.3669], ["N", 0.0, 0.8333, 0.3669], ["N", 1.0, 0.3333, 0.3669], ["H", 0.3333, 1.0, 0.3449], ["H", 0.1667, 0.1667, 0.3449], ["H", 0.3333, 0.5, 0.3449], ["H", 0.5, 0.8333, 0.3449], ["H", 0.6667, 0.6667, 0.3449], ["H", 0.6667, 0.1667, 0.3449], ["H", 0.8333, 0.5, 0.3449], ["H", 0.0, 0.8333, 0.3449], ["H", 1.0, 0.3333, 0.3449], ["Ga", 0.0056, 0.5054, 0.0017], ["Ga", 0.1664, 0.8327, 0.0005], ["Ga", 0.0013, 0.0027, 0.9986], ["Ga", 0.1609, 0.3332, 0.9974], ["Ga", 0.339, 0.6686, 0.9985], ["Ga", 0.336, 0.1606, 0.001], ["Ga", 0.4895, 0.4887, 0.9984], ["Ga", 0.6663, 0.8364, 0.9998], ["Ga", 0.4974, 0.9946, 0.0003], ["Ga", 0.6705, 0.3358, 0.9968], ["Ga", 0.831, 0.6645, 0.0071], ["Ga", 0.8311, 0.1652, 0.0068], ["N", 0.1734, 0.6703, 0.0138], ["N", 0.3324, 0.9948, 0.0154], ["N", 0.1694, 0.1697, 0.0124], ["N", 0.3283, 0.4966, 0.0128], ["N", 0.5014, 0.8314, 0.0148], ["N", 0.5035, 0.3327, 0.0135], ["N", 0.6604, 0.6623, 0.0115], ["N", 0.8348, 0.9997, 0.0146], ["N", 0.6641, 0.1661, 0.0131], ["N", 0.8352, 0.4996, 0.0142], ["N", 0.9978, 0.8333, 0.0139], ["N", 0.9979, 0.3324, 0.0146], ["Ga", 0.1691, 0.6683, 0.0559], ["Ga", 0.3334, 0.9996, 0.0566], ["Ga", 0.1677, 0.168, 0.0551], ["Ga", 0.3324, 0.4996, 0.0552], ["Ga", 0.4994, 0.8328, 0.0561], ["Ga", 0.5006, 0.3334, 0.0554], ["Ga", 0.6635, 0.6657, 0.0561], ["Ga", 0.8338, 0.9987, 0.0569], ["Ga", 0.6644, 0.1666, 0.0562], ["Ga", 0.833, 0.4978, 0.0568], ["Ga", 0.0018, 0.8352, 0.0567], ["Ga", 0.0018, 0.3341, 0.0569], ["N", 0.0, 0.5, 0.0698], ["N", 0.1667, 0.8333, 0.0698], ["N", 0.0, 0.0, 0.0698], ["N", 0.1667, 0.3333, 0.0698], ["N", 0.3333, 0.6667, 0.0698], ["N", 0.3333, 0.1667, 0.0698], ["N", 0.5, 0.5, 0.0698], ["N", 0.6667, 0.8333, 0.0698], ["N", 0.5, 0.0, 0.0698], ["N", 0.6667, 0.3333, 0.0698], ["N", 0.8333, 0.6667, 0.0698], ["N", 0.8333, 0.1667, 0.0698], ["Ga", 0.0, 0.5, 0.1119], ["Ga", 0.1667, 0.8333, 0.1119], ["Ga", 0.0, 0.0, 0.1119], ["Ga", 0.1667, 0.3333, 0.1119], ["Ga", 0.3333, 0.6667, 0.1119], ["Ga", 0.3333, 0.1667, 0.1119], ["Ga", 0.5, 0.5, 0.1119], ["Ga", 0.6667, 0.8333, 0.1119], ["Ga", 0.5, 0.0, 0.1119], ["Ga", 0.6667, 0.3333, 0.1119], ["Ga", 0.8333, 0.6667, 0.1119], ["Ga", 0.8333, 0.1667, 0.1119], ["N", 0.1667, 0.6667, 0.1257], ["N", 0.3333, 1.0, 0.1257], ["N", 0.1667, 0.1667, 0.1257], ["N", 0.3333, 0.5, 0.1257], ["N", 0.5, 0.8333, 0.1257], ["N", 0.5, 0.3333, 0.1257], ["N", 0.6667, 0.6667, 0.1257], ["N", 0.8333, 1.0, 0.1257], ["N", 0.6667, 0.1667, 0.1257], ["N", 0.8333, 0.5, 0.1257], ["N", 0.0, 0.8333, 0.1257], ["N", 1.0, 0.3333, 0.1257], ["Ga", 0.1667, 0.6667, 0.1679], ["Ga", 0.3333, 1.0, 0.1679], ["Ga", 0.1667, 0.1667, 0.1679], ["Ga", 0.3333, 0.5, 0.1679], ["Ga", 0.5, 0.8333, 0.1679], ["Ga", 0.5, 0.3333, 0.1679], ["Ga", 0.6667, 0.6667, 0.1679], ["Ga", 0.8333, 1.0, 0.1679], ["Ga", 0.6667, 0.1667, 0.1679], ["Ga", 0.8333, 0.5, 0.1679], ["Ga", 0.0, 0.8333, 0.1679], ["Ga", 1.0, 0.3333, 0.1679], ["N", 0.0, 0.5, 0.1817], ["N", 0.1667, 0.8333, 0.1817], ["N", 0.0, 0.0, 0.1817], ["N", 0.1667, 0.3333, 0.1817], ["N", 0.3333, 0.6667, 0.1817], ["N", 0.3333, 0.1667, 0.1817], ["N", 0.5, 0.5, 0.1817], ["N", 0.6667, 0.8333, 0.1817], ["N", 0.5, 0.0, 0.1817], ["N", 0.6667, 0.3333, 0.1817], ["N", 0.8333, 0.6667, 0.1817], ["N", 0.8333, 0.1667, 0.1817], ["Ga", 0.0, 0.5, 0.2238], ["Ga", 0.1667, 0.8333, 0.2238], ["Ga", 0.0, 0.0, 0.2238], ["Ga", 0.1667, 0.3333, 0.2238], ["Ga", 0.3333, 0.6667, 0.2238], ["Ga", 0.3333, 0.1667, 0.2238], ["Ga", 0.5, 0.5, 0.2238], ["Ga", 0.6667, 0.8333, 0.2238], ["Ga", 0.5, 0.0, 0.2238], ["Ga", 0.6667, 0.3333, 0.2238], ["Ga", 0.8333, 0.6667, 0.2238], ["Ga", 0.8333, 0.1667, 0.2238], ["N", 0.1667, 0.6667, 0.2376], ["N", 0.3333, 1.0, 0.2376], ["N", 0.1667, 0.1667, 0.2376], ["N", 0.3333, 0.5, 0.2376], ["N", 0.5, 0.8333, 0.2376], ["N", 0.5, 0.3333, 0.2376], ["N", 0.6667, 0.6667, 0.2376], ["N", 0.8333, 1.0, 0.2376], ["N", 0.6667, 0.1667, 0.2376], ["N", 0.8333, 0.5, 0.2376], ["N", 0.0, 0.8333, 0.2376], ["N", 1.0, 0.3333, 0.2376], ["H", 0.3333, 1.0, 0.2596], ["H", 0.1667, 0.1667, 0.2596], ["H", 0.3333, 0.5, 0.2596], ["H", 0.5, 0.8333, 0.2596], ["H", 0.6667, 0.6667, 0.2596], ["H", 0.6667, 0.1667, 0.2596], ["H", 0.8333, 0.5, 0.2596], ["H", 0.0, 0.8333, 0.2596], ["H", 1.0, 0.3333, 0.2596], ["O", 0.8019, 0.964, 0.8608], ["O", 0.997, 0.4444, 0.7277], ["O", 0.0326, 0.5079, 0.9633], ["O", 0.5478, 0.7792, 0.7491], ["O", 0.1218, 0.71, 0.7585], ["N", 0.5873, 0.9895, 0.7759], ["Al", 0.8661, 0.763, 0.7785], ["Al", 0.4447, 0.1773, 0.7359], ["Al", 0.1797, 0.2617, 0.8281], ["O", 0.4362, 0.4304, 0.9591], ["O", 0.7718, 0.7427, 0.8093], ["O", 0.5425, 0.525, 0.7889], ["N", 0.0044, 0.9964, 0.6475], ["Al", 0.5968, 0.6667, 0.8175], ["N", 0.3037, 0.4644, 0.7518], ["B", 0.0099, 0.3863, 0.9517], ["O", 0.5337, 0.5324, 0.6424], ["Al", 0.8071, 0.9136, 0.9343], ["O", 0.4742, 0.9539, 0.9617], ["Al", 0.5839, 0.2736, 0.8909], ["O", 0.9539, 0.5721, 0.6902], ["N", 0.1267, 0.348, 0.9549], ["Al", 0.6846, 0.5148, 0.7261], ["O", 0.5176, 0.0159, 0.6441], ["O", 0.8904, 0.0948, 0.9205], ["Al", 0.3703, 0.0299, 0.667], ["N", 0.1209, 0.3028, 0.7913], ["O", 0.3844, 0.6619, 0.9595], ["B", 0.2799, 0.141, 0.9098], ["O", 0.9038, 0.8266, 0.9188], ["B", 0.8945, 0.8656, 0.7246], ["O", 0.1872, 0.1898, 0.9134], ["N", 0.8139, 0.5808, 0.7571], ["O", 0.5398, 0.726, 0.8493], ["B", 0.4123, 0.4494, 0.8516], ["N", 0.4267, 0.2433, 0.9082], ["Al", 0.0078, 0.1611, 0.6624], ["O", 0.6657, 0.4738, 0.6892], ["Al", 0.1435, 0.886, 0.7504], ["O", 0.6592, 0.2096, 0.915], ["B", 0.8938, 0.3129, 0.6562], ["N", 0.2765, 0.7095, 0.8598], ["Al", 0.4668, 0.6061, 0.7672], ["B", 0.9524, 0.3883, 0.8766], ["Al", 0.1361, 0.7581, 0.7972], ["O", 0.3156, 0.8569, 0.8047], ["Al", 0.9338, 0.2628, 0.7861], ["O", 0.6818, 0.3934, 0.6426], ["O", 0.8467, 0.2458, 0.8201], ["B", 0.4822, 0.0533, 0.8519], ["B", 0.1313, 0.9921, 0.6559], ["Al", 0.3217, 0.7182, 0.6811], ["N", 0.0108, 0.1364, 0.8407], ["B", 0.5476, 0.8455, 0.7754], ["N", 0.6798, 0.8492, 0.6459], ["N", 0.0444, 0.1938, 0.7009], ["N", 0.5455, 0.4744, 0.8486], ["Al", 0.4857, 0.3021, 0.945], ["O", 0.4883, 0.1379, 0.6979], ["B", 0.9482, 0.0041, 0.8531], ["Al", 0.2434, 0.4582, 0.667], ["Al", 0.3228, 0.4913, 0.9421], ["O", 0.085, 0.4829, 0.8857], ["N", 0.8764, 0.2449, 0.8834], ["Al", 0.6326, 0.7588, 0.7187], ["O", 0.1968, 0.9343, 0.6403], ["O", 0.9404, 0.4298, 0.783], ["Al", 0.0817, 0.6223, 0.8579], ["O", 0.053, 0.8549, 0.7855], ["B", 0.8699, 0.2062, 0.9127], ["Al", 0.2595, 0.8578, 0.8867], ["Al", 0.3779, 0.4115, 0.7223], ["N", 0.875, 0.2946, 0.938], ["Al", 0.5288, 0.3846, 0.6605], ["Al", 0.0638, 0.1697, 0.938], ["Al", 0.1438, 0.107, 0.7109], ["O", 0.6098, 0.1405, 0.7368], ["N", 0.8467, 0.1698, 0.646], ["N", 0.3342, 0.0001, 0.8582], ["Al", 0.9356, 0.2516, 0.7198], ["O", 0.9977, 0.9194, 0.86], ["O", 0.4913, 0.1825, 0.7965], ["Al", 0.668, 0.0123, 0.6582], ["B", 0.0134, 0.4913, 0.6976], ["Al", 0.8353, 0.8344, 0.6612], ["Al", 0.4989, 0.8271, 0.9379], ["Al", 0.9653, 0.5439, 0.7541], ["Al", 0.5221, 0.6789, 0.6576], ["O", 0.5682, 0.2028, 0.855], ["Al", 0.0709, 0.9137, 0.9381], ["O", 0.6927, 0.4567, 0.8862], ["O", 0.1638, 0.5414, 0.6883], ["N", 0.2856, 0.4321, 0.8491], ["O", 0.5561, 0.5709, 0.7292], ["O", 0.3709, 0.1386, 0.9631], ["Al", 0.2691, 0.5509, 0.8767], ["O", 0.4937, 0.7286, 0.6928], ["B", 0.5897, 0.1073, 0.7078], ["N", 0.3105, 0.2009, 0.8329], ["O", 0.1642, 0.8537, 0.9612], ["O", 0.8476, 0.6868, 0.6457], ["N", 0.0452, 0.9335, 0.7268], ["B", 0.298, 0.091, 0.8468], ["O", 0.209, 0.0585, 0.6795], ["O", 0.365, 0.423, 0.6849], ["Al", 0.6547, 0.4557, 0.779], ["O", 0.4112, 0.2084, 0.6459], ["O", 0.5707, 0.355, 0.7462], ["B", 0.2104, 0.3818, 0.7713], ["N", 0.2239, 0.9885, 0.9133], ["O", 0.9308, 0.4326, 0.6408], ["O", 0.0291, 0.6263, 0.821], ["N", 0.4852, 0.7358, 0.7973], ["B", 0.7353, 0.2902, 0.9381], ["O", 0.9095, 0.4528, 0.8567], ["O", 0.1428, 0.3156, 0.6438], ["O", 0.6627, 0.0576, 0.6942], ["O", 0.9136, 0.3354, 0.6854], ["Al", 0.4342, 0.0124, 0.7855], ["O", 0.8119, 0.8301, 0.7496], ["B", 0.6584, 0.5355, 0.8706], ["Al", 0.8566, 0.1477, 0.8496], ["O", 0.3186, 0.868, 0.6843], ["O", 0.3548, 0.5468, 0.9073], ["Al", 0.4213, 0.7927, 0.8319], ["O", 0.7037, 0.4153, 0.8122], ["N", 0.668, 0.3439, 0.9569], ["N", 0.3432, 0.6338, 0.6469], ["O", 0.0611, 0.7345, 0.8824], ["O", 0.6401, 0.8408, 0.9109], ["B", 0.6863, 0.0955, 0.7564], ["Al", 0.9286, 0.78, 0.8834], ["Al", 0.5228, 0.2915, 0.8266], ["N", 0.8345, 0.1663, 0.7535], ["N", 0.8019, 0.8215, 0.6995], ["N", 0.9936, 0.0045, 0.9587], ["O", 0.7395, 0.6835, 0.8742], ["Al", 0.8711, 0.4302, 0.8184], ["O", 0.315, 0.2266, 0.7263], ["O", 0.3734, 0.8599, 0.9157], ["Al", 0.3377, 0.9689, 0.9422], ["Al", 0.6661, 0.8053, 0.8754], ["Al", 0.82, 0.5288, 0.6647], ["O", 0.6727, 0.8675, 0.9612], ["O", 0.5362, 0.9745, 0.844], ["O", 0.3298, 0.0106, 0.7537]]}, "structure_after_r2scan": {"lattice_angstrom": [[9.567, 5.524, 0.0], [-9.567, 5.524, 0.0], [0.0, 0.0, 46.41]], "sites_fractional": [["Ga", 0.9936, 0.4936, 0.6035], ["Ga", 0.1683, 0.8437, 0.6038], ["Ga", 0.9994, 0.9994, 0.6049], ["Ga", 0.1666, 0.3317, 0.6037], ["Ga", 0.3304, 0.6625, 0.6078], ["Ga", 0.3444, 0.1729, 0.6069], ["Ga", 0.5041, 0.5057, 0.6027], ["Ga", 0.6678, 0.8378, 0.6045], ["Ga", 0.5012, 0.0027, 0.6042], ["Ga", 0.6693, 0.3402, 0.6048], ["Ga", 0.8336, 0.6687, 0.6045], ["Ga", 0.8361, 0.1686, 0.6042], ["N", 0.1642, 0.6687, 0.5937], ["N", 0.3384, 0.0058, 0.5903], ["N", 0.1714, 0.1656, 0.5922], ["N", 0.3324, 0.499, 0.5907], ["N", 0.4965, 0.8318, 0.5913], ["N", 0.5026, 0.3383, 0.5901], ["N", 0.6704, 0.6727, 0.5901], ["N", 0.8358, 0.0027, 0.5902], ["N", 0.6698, 0.1722, 0.5912], ["N", 0.8349, 0.5052, 0.5899], ["N", 0.9988, 0.8344, 0.5903], ["N", 0.0025, 0.3334, 0.5896], ["Ga", 0.167, 0.6671, 0.5498], ["Ga", 0.3348, 0.0017, 0.5486], ["Ga", 0.168, 0.1664, 0.5494], ["Ga", 0.3331, 0.5001, 0.5488], ["Ga", 0.4992, 0.8327, 0.5493], ["Ga", 0.5, 0.3335, 0.5486], ["Ga", 0.6676, 0.6679, 0.5484], ["Ga", 0.8337, 0.0002, 0.5486], ["Ga", 0.6671, 0.1677, 0.549], ["Ga", 0.8331, 0.5009, 0.5484], ["Ga", 0.9994, 0.8333, 0.5485], ["Ga", 0.0002, 0.3329, 0.5481], ["N", 0.0, 0.5, 0.5348], ["N", 0.1667, 0.8333, 0.5348], ["N", 0.0, 0.0, 0.5348], ["N", 0.1667, 0.3333, 0.5348], ["N", 0.3333, 0.6667, 0.5348], ["N", 0.3333, 0.1667, 0.5348], ["N", 0.5, 0.5, 0.5348], ["N", 0.6667, 0.8333, 0.5348], ["N", 0.5, 0.0, 0.5348], ["N", 0.6667, 0.3333, 0.5348], ["N", 0.8333, 0.6667, 0.5348], ["N", 0.8333, 0.1667, 0.5348], ["Ga", 0.0, 0.5, 0.4926], ["Ga", 0.1667, 0.8333, 0.4926], ["Ga", 0.0, 0.0, 0.4926], ["Ga", 0.1667, 0.3333, 0.4926], ["Ga", 0.3333, 0.6667, 0.4926], ["Ga", 0.3333, 0.1667, 0.4926], ["Ga", 0.5, 0.5, 0.4926], ["Ga", 0.6667, 0.8333, 0.4926], ["Ga", 0.5, 0.0, 0.4926], ["Ga", 0.6667, 0.3333, 0.4926], ["Ga", 0.8333, 0.6667, 0.4926], ["Ga", 0.8333, 0.1667, 0.4926], ["N", 0.1667, 0.6667, 0.4788], ["N", 0.3333, 1.0, 0.4788], ["N", 0.1667, 0.1667, 0.4788], ["N", 0.3333, 0.5, 0.4788], ["N", 0.5, 0.8333, 0.4788], ["N", 0.5, 0.3333, 0.4788], ["N", 0.6667, 0.6667, 0.4788], ["N", 0.8333, 1.0, 0.4788], ["N", 0.6667, 0.1667, 0.4788], ["N", 0.8333, 0.5, 0.4788], ["N", 0.0, 0.8333, 0.4788], ["N", 1.0, 0.3333, 0.4788], ["Ga", 0.1667, 0.6667, 0.4367], ["Ga", 0.3333, 1.0, 0.4367], ["Ga", 0.1667, 0.1667, 0.4367], ["Ga", 0.3333, 0.5, 0.4367], ["Ga", 0.5, 0.8333, 0.4367], ["Ga", 0.5, 0.3333, 0.4367], ["Ga", 0.6667, 0.6667, 0.4367], ["Ga", 0.8333, 1.0, 0.4367], ["Ga", 0.6667, 0.1667, 0.4367], ["Ga", 0.8333, 0.5, 0.4367], ["Ga", 0.0, 0.8333, 0.4367], ["Ga", 1.0, 0.3333, 0.4367], ["N", 0.0, 0.5, 0.4229], ["N", 0.1667, 0.8333, 0.4229], ["N", 0.0, 0.0, 0.4229], ["N", 0.1667, 0.3333, 0.4229], ["N", 0.3333, 0.6667, 0.4229], ["N", 0.3333, 0.1667, 0.4229], ["N", 0.5, 0.5, 0.4229], ["N", 0.6667, 0.8333, 0.4229], ["N", 0.5, 0.0, 0.4229], ["N", 0.6667, 0.3333, 0.4229], ["N", 0.8333, 0.6667, 0.4229], ["N", 0.8333, 0.1667, 0.4229], ["Ga", 0.0, 0.5, 0.3807], ["Ga", 0.1667, 0.8333, 0.3807], ["Ga", 0.0, 0.0, 0.3807], ["Ga", 0.1667, 0.3333, 0.3807], ["Ga", 0.3333, 0.6667, 0.3807], ["Ga", 0.3333, 0.1667, 0.3807], ["Ga", 0.5, 0.5, 0.3807], ["Ga", 0.6667, 0.8333, 0.3807], ["Ga", 0.5, 0.0, 0.3807], ["Ga", 0.6667, 0.3333, 0.3807], ["Ga", 0.8333, 0.6667, 0.3807], ["Ga", 0.8333, 0.1667, 0.3807], ["N", 0.1667, 0.6667, 0.3669], ["N", 0.3333, 1.0, 0.3669], ["N", 0.1667, 0.1667, 0.3669], ["N", 0.3333, 0.5, 0.3669], ["N", 0.5, 0.8333, 0.3669], ["N", 0.5, 0.3333, 0.3669], ["N", 0.6667, 0.6667, 0.3669], ["N", 0.8333, 1.0, 0.3669], ["N", 0.6667, 0.1667, 0.3669], ["N", 0.8333, 0.5, 0.3669], ["N", 0.0, 0.8333, 0.3669], ["N", 1.0, 0.3333, 0.3669], ["H", 0.3333, 1.0, 0.3449], ["H", 0.1667, 0.1667, 0.3449], ["H", 0.3333, 0.5, 0.3449], ["H", 0.5, 0.8333, 0.3449], ["H", 0.6667, 0.6667, 0.3449], ["H", 0.6667, 0.1667, 0.3449], ["H", 0.8333, 0.5, 0.3449], ["H", 0.0, 0.8333, 0.3449], ["H", 1.0, 0.3333, 0.3449], ["Ga", 0.0043, 0.5037, 0.0011], ["Ga", 0.1647, 0.8311, 0.0003], ["Ga", 0.9997, 0.0002, 0.9985], ["Ga", 0.1586, 0.3307, 0.9972], ["Ga", 0.3378, 0.6667, 0.9983], ["Ga", 0.3344, 0.1586, 0.0005], ["Ga", 0.4869, 0.4862, 0.998], ["Ga", 0.6649, 0.8348, 0.9998], ["Ga", 0.4951, 0.9924, 0.9997], ["Ga", 0.6676, 0.3341, 0.9964], ["Ga", 0.8299, 0.6631, 0.0064], ["Ga", 0.8299, 0.1647, 0.0048], ["N", 0.1719, 0.6685, 0.0136], ["N", 0.3311, 0.9932, 0.0153], ["N", 0.1682, 0.1681, 0.0125], ["N", 0.3267, 0.4947, 0.0129], ["N", 0.4998, 0.8299, 0.0147], ["N", 0.5013, 0.331, 0.0135], ["N", 0.6589, 0.6601, 0.0117], ["N", 0.8334, 0.9995, 0.0144], ["N", 0.6625, 0.1643, 0.0127], ["N", 0.8342, 0.4983, 0.014], ["N", 0.9966, 0.8315, 0.0142], ["N", 0.9965, 0.3311, 0.0146], ["Ga", 0.1689, 0.668, 0.0556], ["Ga", 0.3334, 0.9994, 0.0563], ["Ga", 0.1676, 0.168, 0.0548], ["Ga", 0.332, 0.4992, 0.055], ["Ga", 0.4991, 0.8327, 0.0559], ["Ga", 0.5003, 0.3332, 0.0552], ["Ga", 0.6633, 0.6654, 0.0557], ["Ga", 0.8337, 0.9994, 0.0563], ["Ga", 0.6646, 0.1663, 0.0556], ["Ga", 0.833, 0.4978, 0.0563], ["Ga", 0.0014, 0.8348, 0.0564], ["Ga", 0.0011, 0.3335, 0.0565], ["N", 0.0, 0.5, 0.0698], ["N", 0.1667, 0.8333, 0.0698], ["N", 0.0, 0.0, 0.0698], ["N", 0.1667, 0.3333, 0.0698], ["N", 0.3333, 0.6667, 0.0698], ["N", 0.3333, 0.1667, 0.0698], ["N", 0.5, 0.5, 0.0698], ["N", 0.6667, 0.8333, 0.0698], ["N", 0.5, 0.0, 0.0698], ["N", 0.6667, 0.3333, 0.0698], ["N", 0.8333, 0.6667, 0.0698], ["N", 0.8333, 0.1667, 0.0698], ["Ga", 0.0, 0.5, 0.1119], ["Ga", 0.1667, 0.8333, 0.1119], ["Ga", 0.0, 0.0, 0.1119], ["Ga", 0.1667, 0.3333, 0.1119], ["Ga", 0.3333, 0.6667, 0.1119], ["Ga", 0.3333, 0.1667, 0.1119], ["Ga", 0.5, 0.5, 0.1119], ["Ga", 0.6667, 0.8333, 0.1119], ["Ga", 0.5, 0.0, 0.1119], ["Ga", 0.6667, 0.3333, 0.1119], ["Ga", 0.8333, 0.6667, 0.1119], ["Ga", 0.8333, 0.1667, 0.1119], ["N", 0.1667, 0.6667, 0.1257], ["N", 0.3333, 1.0, 0.1257], ["N", 0.1667, 0.1667, 0.1257], ["N", 0.3333, 0.5, 0.1257], ["N", 0.5, 0.8333, 0.1257], ["N", 0.5, 0.3333, 0.1257], ["N", 0.6667, 0.6667, 0.1257], ["N", 0.8333, 1.0, 0.1257], ["N", 0.6667, 0.1667, 0.1257], ["N", 0.8333, 0.5, 0.1257], ["N", 0.0, 0.8333, 0.1257], ["N", 1.0, 0.3333, 0.1257], ["Ga", 0.1667, 0.6667, 0.1679], ["Ga", 0.3333, 1.0, 0.1679], ["Ga", 0.1667, 0.1667, 0.1679], ["Ga", 0.3333, 0.5, 0.1679], ["Ga", 0.5, 0.8333, 0.1679], ["Ga", 0.5, 0.3333, 0.1679], ["Ga", 0.6667, 0.6667, 0.1679], ["Ga", 0.8333, 1.0, 0.1679], ["Ga", 0.6667, 0.1667, 0.1679], ["Ga", 0.8333, 0.5, 0.1679], ["Ga", 0.0, 0.8333, 0.1679], ["Ga", 1.0, 0.3333, 0.1679], ["N", 0.0, 0.5, 0.1817], ["N", 0.1667, 0.8333, 0.1817], ["N", 0.0, 0.0, 0.1817], ["N", 0.1667, 0.3333, 0.1817], ["N", 0.3333, 0.6667, 0.1817], ["N", 0.3333, 0.1667, 0.1817], ["N", 0.5, 0.5, 0.1817], ["N", 0.6667, 0.8333, 0.1817], ["N", 0.5, 0.0, 0.1817], ["N", 0.6667, 0.3333, 0.1817], ["N", 0.8333, 0.6667, 0.1817], ["N", 0.8333, 0.1667, 0.1817], ["Ga", 0.0, 0.5, 0.2238], ["Ga", 0.1667, 0.8333, 0.2238], ["Ga", 0.0, 0.0, 0.2238], ["Ga", 0.1667, 0.3333, 0.2238], ["Ga", 0.3333, 0.6667, 0.2238], ["Ga", 0.3333, 0.1667, 0.2238], ["Ga", 0.5, 0.5, 0.2238], ["Ga", 0.6667, 0.8333, 0.2238], ["Ga", 0.5, 0.0, 0.2238], ["Ga", 0.6667, 0.3333, 0.2238], ["Ga", 0.8333, 0.6667, 0.2238], ["Ga", 0.8333, 0.1667, 0.2238], ["N", 0.1667, 0.6667, 0.2376], ["N", 0.3333, 1.0, 0.2376], ["N", 0.1667, 0.1667, 0.2376], ["N", 0.3333, 0.5, 0.2376], ["N", 0.5, 0.8333, 0.2376], ["N", 0.5, 0.3333, 0.2376], ["N", 0.6667, 0.6667, 0.2376], ["N", 0.8333, 1.0, 0.2376], ["N", 0.6667, 0.1667, 0.2376], ["N", 0.8333, 0.5, 0.2376], ["N", 0.0, 0.8333, 0.2376], ["N", 1.0, 0.3333, 0.2376], ["H", 0.3333, 1.0, 0.2596], ["H", 0.1667, 0.1667, 0.2596], ["H", 0.3333, 0.5, 0.2596], ["H", 0.5, 0.8333, 0.2596], ["H", 0.6667, 0.6667, 0.2596], ["H", 0.6667, 0.1667, 0.2596], ["H", 0.8333, 0.5, 0.2596], ["H", 0.0, 0.8333, 0.2596], ["H", 1.0, 0.3333, 0.2596], ["O", 0.7894, 0.9543, 0.861], ["O", 0.9829, 0.4344, 0.728], ["O", 0.0269, 0.5028, 0.9628], ["O", 0.5321, 0.7647, 0.7499], ["O", 0.1059, 0.6974, 0.7592], ["N", 0.5723, 0.9753, 0.7762], ["Al", 0.8487, 0.7507, 0.7789], ["Al", 0.4305, 0.1645, 0.7377], ["Al", 0.1668, 0.2517, 0.8282], ["O", 0.4297, 0.425, 0.9593], ["O", 0.753, 0.7297, 0.8094], ["O", 0.5248, 0.5106, 0.789], ["N", 0.9958, 0.9905, 0.6474], ["Al", 0.5781, 0.6497, 0.8186], ["N", 0.2878, 0.4512, 0.7515], ["B", 0.003, 0.3795, 0.9518], ["O", 0.5261, 0.5281, 0.6429], ["Al", 0.7975, 0.9039, 0.9341], ["O", 0.4671, 0.9467, 0.9614], ["Al", 0.5743, 0.2676, 0.8899], ["O", 0.9457, 0.5643, 0.69], ["N", 0.1205, 0.3415, 0.9551], ["Al", 0.6714, 0.5041, 0.7266], ["O", 0.5107, 0.0122, 0.6441], ["O", 0.8814, 0.085, 0.9216], ["Al", 0.3599, 0.0234, 0.6677], ["N", 0.1059, 0.2914, 0.7916], ["O", 0.3779, 0.6556, 0.9596], ["B", 0.2724, 0.1331, 0.9098], ["O", 0.8934, 0.8162, 0.9194], ["B", 0.8801, 0.8531, 0.7245], ["O", 0.1788, 0.1807, 0.9136], ["N", 0.7994, 0.5695, 0.7575], ["O", 0.5226, 0.7157, 0.85], ["B", 0.3971, 0.4391, 0.8516], ["N", 0.4186, 0.2365, 0.908], ["Al", 0.9995, 0.155, 0.663], ["O", 0.6567, 0.4651, 0.6896], ["Al", 0.1266, 0.8724, 0.7509], ["O", 0.6546, 0.2108, 0.9144], ["B", 0.8861, 0.3066, 0.6563], ["N", 0.2601, 0.6994, 0.8602], ["Al", 0.4486, 0.5932, 0.768], ["B", 0.9438, 0.3774, 0.8775], ["Al", 0.1192, 0.7472, 0.7979], ["O", 0.2992, 0.8445, 0.805], ["Al", 0.9178, 0.2491, 0.7867], ["O", 0.6725, 0.3894, 0.6427], ["O", 0.8302, 0.2317, 0.8206], ["B", 0.4658, 0.0413, 0.8521], ["B", 0.1222, 0.9854, 0.6561], ["Al", 0.3127, 0.7097, 0.6819], ["N", 0.9994, 0.1255, 0.8411], ["B", 0.5318, 0.8311, 0.7762], ["N", 0.6714, 0.8448, 0.646], ["N", 0.0331, 0.1839, 0.7014], ["N", 0.5329, 0.4729, 0.8478], ["Al", 0.4794, 0.2965, 0.9444], ["O", 0.4752, 0.1287, 0.6984], ["B", 0.9359, 0.9935, 0.8532], ["Al", 0.2364, 0.4491, 0.6681], ["Al", 0.3159, 0.4853, 0.9418], ["O", 0.074, 0.4734, 0.8873], ["N", 0.8691, 0.2342, 0.8843], ["Al", 0.6225, 0.7476, 0.7202], ["O", 0.1899, 0.9304, 0.6401], ["O", 0.9243, 0.4164, 0.7837], ["Al", 0.0658, 0.611, 0.8581], ["O", 0.0356, 0.8432, 0.7856], ["B", 0.8617, 0.1962, 0.9134], ["Al", 0.2466, 0.8448, 0.8863], ["Al", 0.3669, 0.3974, 0.7231], ["N", 0.8661, 0.2845, 0.9391], ["Al", 0.5172, 0.3786, 0.6616], ["Al", 0.0565, 0.1617, 0.9379], ["Al", 0.1302, 0.0944, 0.7118], ["O", 0.5934, 0.128, 0.7376], ["N", 0.8389, 0.1635, 0.6461], ["N", 0.3183, 0.9897, 0.8582], ["Al", 0.9231, 0.2412, 0.7206], ["O", 0.9844, 0.9082, 0.8605], ["O", 0.4757, 0.1692, 0.7948], ["Al", 0.6595, 0.0074, 0.6589], ["B", 0.0033, 0.482, 0.698], ["Al", 0.8261, 0.828, 0.6614], ["Al", 0.4891, 0.8182, 0.937], ["Al", 0.9502, 0.5317, 0.7551], ["Al", 0.5149, 0.6744, 0.6583], ["O", 0.5531, 0.1914, 0.8545], ["Al", 0.0634, 0.9054, 0.9378], ["O", 0.6811, 0.4495, 0.8845], ["O", 0.1553, 0.5322, 0.6889], ["N", 0.2702, 0.4219, 0.8496], ["O", 0.5428, 0.5587, 0.7293], ["O", 0.3671, 0.1338, 0.9629], ["Al", 0.2566, 0.5428, 0.8769], ["O", 0.4831, 0.7196, 0.6934], ["B", 0.5764, 0.0986, 0.7085], ["N", 0.2999, 0.1926, 0.8328], ["O", 0.1585, 0.8474, 0.9613], ["O", 0.8407, 0.6819, 0.6456], ["N", 0.0299, 0.9196, 0.7267], ["B", 0.2826, 0.0811, 0.8469], ["O", 0.1981, 0.0495, 0.6799], ["O", 0.358, 0.4092, 0.6851], ["Al", 0.6395, 0.4442, 0.7793], ["O", 0.4024, 0.2033, 0.646], ["O", 0.5565, 0.3445, 0.7462], ["B", 0.195, 0.369, 0.7713], ["N", 0.2167, 0.9804, 0.9134], ["O", 0.9223, 0.4252, 0.6405], ["O", 0.0102, 0.6162, 0.8216], ["N", 0.4671, 0.7216, 0.798], ["B", 0.7287, 0.2865, 0.9378], ["O", 0.9005, 0.439, 0.8569], ["O", 0.1349, 0.3097, 0.6442], ["O", 0.6521, 0.0523, 0.6947], ["O", 0.9068, 0.3283, 0.6854], ["Al", 0.4176, 0.9966, 0.7854], ["O", 0.7944, 0.8155, 0.7492], ["B", 0.6447, 0.5292, 0.8698], ["Al", 0.8459, 0.1371, 0.8501], ["O", 0.3086, 0.8592, 0.6835], ["O", 0.3474, 0.544, 0.9074], ["Al", 0.4051, 0.7808, 0.8323], ["O", 0.6869, 0.401, 0.8124], ["N", 0.6629, 0.3421, 0.9567], ["N", 0.3347, 0.6259, 0.6474], ["O", 0.0457, 0.722, 0.8831], ["O", 0.6294, 0.8337, 0.9111], ["B", 0.6712, 0.0819, 0.7569], ["Al", 0.9142, 0.7682, 0.8836], ["Al", 0.5054, 0.2754, 0.8255], ["N", 0.8191, 0.1542, 0.7537], ["N", 0.7882, 0.8101, 0.6993], ["N", 0.9895, 0.9976, 0.959], ["O", 0.7253, 0.6763, 0.8746], ["Al", 0.8548, 0.4158, 0.8189], ["O", 0.3005, 0.2124, 0.7273], ["O", 0.3636, 0.8502, 0.9156], ["Al", 0.3306, 0.9608, 0.9415], ["Al", 0.6519, 0.7975, 0.8752], ["Al", 0.8098, 0.523, 0.6653], ["O", 0.6668, 0.8588, 0.9613], ["O", 0.5195, 0.9618, 0.8445], ["O", 0.3128, 0.9941, 0.7536]]}, "definitions": "The barrier for holes is the channel's valence edge less the insulator's, and that for electrons is the insulator's conduction edge less the channel's. By our own rule, the glass's valence edge passes over one filled level for every 20 anions, which in oxides usually puts it 0.2 to 0.7 eV under the highest, and with nitrogen can put it further. Its conduction edge passes over up to as many empty levels that are spread over fewer than ten atoms.", "run_times": ["r²SCAN and HSE06 on the channel's crystal (4 atoms): 11 s on 16 vCPUs (Intel Xeon).", "melt, quench and vibrations of the glass with PET-MAD, 6 runs (129 atoms): 2,514 to 3,375 s each on 4 vCPUs (AMD EPYC).", "r²SCAN relaxation of the glass in the DFT code, 6 runs (129 atoms): 149 to 229 s each on 16 vCPUs (AMD EPYC, Intel Xeon).", "levels of the glass in the DFT code, once with HSE06 and twice with dielectric-dependent PBE0, 6 runs (129 atoms): 177 to 288 s each on 16 vCPUs (AMD EPYC, Intel Xeon).", "melt and quench of the insulator on the channel with PET-MAD, 10 runs (314 atoms): 921 to 5,056 s each on 16 vCPUs (AMD EPYC, Intel Xeon).", "r²SCAN relaxation of the stack in the DFT code, 10 runs (404 atoms): 384 to 1,443 s each on 16 vCPUs (AMD EPYC, Intel Xeon)."]}